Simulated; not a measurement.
{"formula": "Ni6AlSb", "space_group": "P4/mmm", "property": "Mössbauer parameters", "of": {"nucleus": "121Sb"}, "method": {"name": "r²SCAN", "program": "dft", "known_error": "In our tests its isomer shifts missed 16 measured ones by 0.5 mm/s on average, and its quadrupole couplings missed 83 measured ones of various elements, three of them Sb's, by 10% in the median."}, "notes": ["The parameters are for atoms at rest. Velocities are for the γ ray of 37.13 keV. The coupling is eQVzz, for the ground level's tabulated quadrupole moment Q of −543 mb (Stone, IAEA, INDC(NDS)-0833, 2021).", "The hyperfine field rests on the calculated magnetic order, leaves out its orbital and dipolar parts, and isn't given as a value. At Sb in Pd₂MnSb it was 15% too large (Phys. Rev. C 13, OSTI 7362589).", "The isomer shift is against InSb, from the density at the nucleus by a straight line that is fitted to the measured shifts of 16 sites. In our tests that line put InSb itself at +0.47 mm/s, and not at zero. How well it ranks similar crystals hasn't been tested.", "Spin–orbit coupling is left out, which can move the gradients at and beside Sb. In our tests it moved some heavy elements' by next to nothing, and Bi's in Bi₂Se₃ by over half.", "The gradients are those of the magnetic state, whose order, uneven filling of the orbitals or slight distortion can give a site a gradient or an asymmetry that the structure's symmetry forbids."], "caution": "The crystal's structure or ground state is in some doubt; see the notes after the results.", "values": {"sites": {"Sb": {"isomer_shift_mm_per_s": 2.73, "quadrupole_coupling_mm_per_s": -1.9, "Vzz_1e21_V_per_m2": 4.34, "asymmetry": 0, "Vzz_axis": "along c", "contact_hyperfine_field_T": null}}}, "structure": {"cell": {"a": 3.614, "c": 7.193}, "sites": [["Ni", "1a", 0, 0, 0], ["Ni", "1b", 0, 0, 0.5], ["Ni", "4i", 0, 0.5, 0.2389], ["Al", "1c", 0.5, 0.5, 0], ["Sb", "1d", 0.5, 0.5, 0.5]], "relaxed_in": "r²SCAN", "starting_structure": "a calculated one, made by putting other elements into a structure from the Materials Project or the Crystallography Open Database and relaxing it with the learned potential PET-OMat"}, "ground_state": {"method": "r²SCAN", "program": "dft", "energy_above_hull_meV_per_atom": 9, "magnetic_order": "antiferromagnetic", "kind_of_order_is_decided_in_this_method": false}, "notes_on_the_results": {"notes": ["At Sb the calculation gives a contact hyperfine field of zero.", "By Löwdin's projections, Sb's valence shell holds 1.62 s and 3.54 p electrons, of which the p orbital along the axis of Vzz holds 1.15 electrons, and the two across it 1.19 each on average. These counts move charge from anions to cations, so they compare only between sites with like neighbours, and to about 0.03 electron. In our tests an imbalance of under 0.2 electron followed the gradient poorly. In a few test crystals an s electron was worth about −19 mm/s of shift, and a p electron +1.", "The remaining notes are on the crystal's structure and ground state.", "The magnetic order is undecided, since the lowest states are too close to rank with confidence. DFT often gives a metal weak moments that the real one lacks, so this one's may not be real."]}, "run_times": {"this_property": ["r²SCAN single point with electric field gradients, 2 runs (16 atoms, spin-polarised): 32 s (484 k-points) and 46 s (972 k-points) on 16 vCPUs.", "r²SCAN single point (16 atoms, 484 k-points, spin-polarised): 35 s on 16 vCPUs (AMD EPYC).", "Together these used 30 vCPU-minutes."]}}